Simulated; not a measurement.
{"formula": "Na2SnBr6", "space_group": "P-31m", "property": "orbital make-up of the electronic states", "method": {"name": "r²SCAN+rVV10, with Löwdin's projections of the states", "program": "our DFT code", "known_error": "In our tests on 61 crystals, our DFT code and VASP agreed within 0.05 eV on a centre and 1 point on a share nine times in ten, but another choice of orbitals often changes a share by 10 to 60% of itself, and typically moves a centre by 0.1 eV, or by 0.3 for an early metal's d and 0.7 for a metal's p."}, "notes": ["Our DFT code projects the states on free atoms' orbitals, made orthogonal by Löwdin's method, and our own script averages over energy, so counts and shares are approximate.", "A shell's centre is the mean energy of the middle 80% of its filled states, over all its element's atoms, and its marks are the means around their 10% and 90% points. Its count includes its share of the bonds, so a formally empty shell has one too.", "Energies are from the valence-band top, and states are counted down to −17 eV. A shell may have gaps between its marks, so its centre is a mean and needn't be a level. Weight in a distant band can pull a mark far out, and the centre too.", "The shares of the highest filled and the lowest empty state are means over any states that are degenerate with them. Those within 0.3 eV can differ, since a flatter band nearby can outweigh that state.", "The rest of the states lies in shells that aren't named, such as most elements' outer s, or in no orbital, as between the atoms. Most metals' empty p shells aren't projected on, so their neighbours' counts and shares take in part of that weight.", "These states are calculated without spin–orbit coupling, which would split Br 4p and Sn 5p.", "The remaining notes are on the crystal's structure and ground state.", "The gap of a halide in r²SCAN+rVV10 is typically 25 to 35% too narrow, by our tests."], "values": {"filled_shells": {"Sn 5s": {"electrons_per_atom": 1.2, "centre_eV": -7.06, "lower_mark_eV": -14.1, "upper_mark_eV": -6.2}, "Sn 5p": {"electrons_per_atom": 1.9, "centre_eV": null, "lower_mark_eV": null, "upper_mark_eV": -2.8}, "Br 4p": {"electrons_per_atom": 5.4, "centre_eV": -1.14, "lower_mark_eV": -2.9, "upper_mark_eV": -0.2}}, "shares_within_0.3_eV_of_the_valence_band_top_percent": {"Br 4p": 99, "the rest": 1}, "shares_within_0.3_eV_of_the_conduction_band_bottom_percent": {"Br 4p": 56, "Sn 5s": 37, "the rest": 6}, "shares_of_the_highest_filled_state_percent": {"Br 4p": 99, "the rest": 1}, "shares_of_the_lowest_empty_state_percent": {"Br 4p": 53, "Sn 5s": 35, "the rest": 12}}, "structure": {"cell": {"a": 7.082, "c": 6.402}, "sites": [["Na", "2c", "1/3", "2/3", 0], ["Sn", "1a", 0, 0, 0], ["Br", "6k", 0.3017, 0, 0.2405]], "relaxed_in": "r²SCAN+rVV10", "starting_structure": "a calculated one, made by putting other elements into a structure from the Materials Project or the Crystallography Open Database and relaxing it with the learned potential PET-OMat"}, "ground_state": {"method": "r²SCAN+rVV10", "program": "our DFT code", "energy_above_hull_meV_per_atom": 8, "magnetic_order": "none"}, "notes_on_the_results": {"notes": ["Part of Sn 5p lies far down, among the s bands, which pull its lower mark down to −13.6 eV, and can pull its centre too, which comes out at −5.51 eV, so neither is given as a value.", "The remaining notes are on the crystal's structure and ground state.", "The crystal lies 8 meV per atom above another structure of this formula, one built by analogy with a form of K₂SnBr₆, in space group P2_1/c."]}, "run_times": {"this_property": ["Our DFT code, r²SCAN+rVV10 single point with density of states (9 atoms, 4×4×4 k-mesh, 9×9×9 k-mesh for the density of states): 18 s on 16 vCPUs (Intel Xeon)."]}}